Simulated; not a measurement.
{"formula": "Ti3Co", "space_group": "I-42m", "property": "magnetic ground state among collinear orders", "method": {"name": "r²SCAN", "program": "dft", "known_error": "On metals with no moment on V to Ni or in an f shell in our tests, it told rightly whether a magnet has a net moment or is an antiferromagnet in 4 of 7, gave moments to 7 of 18 that have no magnetic order, and made weak magnets' moments several times too large. Its competing phases and elements may have used any of our builds. Put on one zero, their energies agreed within 0.13 meV per atom in nine of ten, but about one magnetic run in fifty ended in another state."}, "notes": ["The moments are spins alone, and a site's is that within a sphere whose radius is about 0.4 of its atom's shortest bond.", "A label such as Ti2 counts that element's sites, in the structure's order.", "r²SCAN puts the magnetic metals Cr, Fe and Co too low in energy beside many of their compounds, so one that has been made can seem unstable, most of all where that element is among its competing phases.", "r²SCAN can give a metal moments that are too large, or that the real one lacks, and can choose the wrong order."], "caution": "Some of these results are doubtful; see the notes after them.", "values": {"magnetic_order": "antiferromagnetic", "kind_of_order_is_decided_in_this_method": false, "net_moment_μB_per_formula_unit": 0.0, "site_moments_μB": {"Ti2": [0.42, -0.42, 0.37, -0.37], "Ti3": [0.15, -0.15, 0.0]}, "list_of_orders": [{"order": "parallel spins", "energy_meV_per_magnetic_atom": 0}, {"order": "the ground state's order (spins opposed in none of the Ti2–Ti2 pairs at 2.61 Å, none at 3.12 Å, none at 3.27 Å and half at 4.95 Å)", "energy_meV_per_magnetic_atom": 0.3}, {"order": "spins opposed in none of the Ti2–Ti2 pairs at 2.61 Å, all at 3.12 Å, all at 3.27 Å and all at 4.95 Å", "energy_meV_per_magnetic_atom": 0.4}, {"order": "spins opposed in none of the Ti2–Ti2 pairs at 2.61 Å, all at 3.12 Å, all at 3.27 Å and none at 4.95 Å", "energy_meV_per_magnetic_atom": 0.8}, {"order": "spins opposed in all of the Ti2–Ti2 pairs at 2.61 Å, half at 3.12 Å, half at 3.27 Å and all at 4.95 Å (0.2 μB on Ti)", "energy_meV_per_magnetic_atom": 27}]}, "structure": {"cell": {"a": 9.643, "c": 5.227}, "sites": [["Ti", "8f", 0.3547, 0, 0], ["Ti", "8i", 0.0961, 0.0961, 0.2408], ["Ti", "8i", 0.2061, 0.2061, 0.7395], ["Co", "8g", 0.2914, 0, 0.5]], "relaxed_in": "r²SCAN", "starting_structure": "a calculated one from the Alexandria database"}, "ground_state": {"method": "r²SCAN", "program": "dft", "energy_above_hull_meV_per_atom": 83}, "notes_on_the_results": {"notes": ["By their coarse meshes of k-points, the list's energies can be several meV off.", "Another structure of this formula, one built by analogy in space group Cmcm, lies 16 meV per atom below the crystal.", "The magnetic order is undecided, since the lowest states are too close to rank with confidence. One of them has a net moment of 0.6 μB per formula unit, and the values are for another. Spins are parallel out to 3.28 Å, and opposed in half of the Ti2–Ti2 pairs at 4.94 Å and in none at 5.23 Å. The spins form (110) layers 1.3 to 4.2 Å apart, three up and three down.", "This is the lowest state found from 12 collinear starts. The list's distances and energies, per magnetic atom, are from rougher runs with fewer k-points, on the structure relaxed from parallel spins. With the two compared states relaxed and with the full k-points, this state lies 0.6 meV per magnetic atom below parallel spins. The list leaves out further states, from +1.4 up. The atoms that count as magnetic here are 1/3 of the Ti.", "In its magnetic order, a distortion strains the crystal by up to 1.4% and shifts atoms by up to 0.01 Å, which is averaged out in the structure that is given."]}}